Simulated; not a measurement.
{"formula": "Ag2Au6Zn3", "space_group": "C2/m", "property": "Mössbauer parameters", "of": {"nucleus": "197Au"}, "method": {"name": "r²SCAN", "program": "dft", "known_error": "Those of linear gold(I) were 11 to 38% too small, and those of square-planar gold(III) up to 1.9 mm/s off, most of all where the measured one is near zero."}, "notes": ["Spin–orbit coupling is left out, which can move the gradients at and beside Au. In our tests it moved some heavy elements' by next to nothing, and Bi's in Bi₂Se₃ by over half.", "Where the asymmetry is near 1, the signs and Vzz's axis say little."], "caution": "Some of these results are doubtful; see the notes after them.", "structure": {"cell": {"a": 9.6, "b": 3.656, "c": 10.772, "beta": 106}, "sites": [["Ag", "4i", 0.1929, 0, 0.2775], ["Au", "4i", 0.2927, 0, 0.9162], ["Au", "4i", 0.372, 0, 0.5433], ["Au", "4i", 0.4523, 0, 0.1875], ["Zn", "2a", 0, 0, 0], ["Zn", "4i", 0.0879, 0, 0.636]], "relaxed_in": "r²SCAN", "starting_structure": "a calculated one from the Alexandria database"}, "values": {"sites": {"Au1": {"isomer_shift_mm_per_s": null, "quadrupole_splitting_mm_per_s": -0.57, "Vzz_1e21_V_per_m2": -5.41, "asymmetry": 0.03, "Vzz_axis": "at 88° to its shortest bond (to Zn)"}, "Au2": {"isomer_shift_mm_per_s": null, "quadrupole_splitting_mm_per_s": 0.92, "Vzz_1e21_V_per_m2": 8.43, "asymmetry": 0.42, "Vzz_axis": "along b"}, "Au3": {"isomer_shift_mm_per_s": null, "quadrupole_splitting_mm_per_s": 1.38, "Vzz_1e21_V_per_m2": 11.7, "asymmetry": 0.83, "Vzz_axis": "along b"}}}, "ground_state": {"method": "r²SCAN", "program": "dft", "energy_above_hull_meV_per_atom": 26, "magnetic_order": "none"}, "notes_on_the_results": {"notes": ["The parameters are for atoms at rest. Velocities are for the γ ray of 77.3 keV. The splitting has the sign of eQVzz, for the ground level's tabulated quadrupole moment Q of +547 mb (Stone, IAEA, INDC(NDS)-0833, 2021). A site's number counts its element's sites in the structure's order.", "At Au1 the isomer shift comes out as +0.65 mm/s.", "At Au1, a coarser mesh of k-points changes the quadrupole splitting by 0.03 mm/s.", "At Au2 the isomer shift comes out as +1.14 mm/s.", "At Au2, a coarser mesh of k-points changes the quadrupole splitting by 0.05 mm/s.", "At Au3 the isomer shift comes out as +0.99 mm/s.", "By Löwdin's projections in the DFT code, Au1's d orbitals hold 9.78 electrons, and dxy + dx²−y² − (dxz + dyz)/2 − dz² is −0.01, with z along the axis of Vzz; Au2's d orbitals hold 9.79 electrons, and dxy + dx²−y² − (dxz + dyz)/2 − dz² is 0.00, with z along the axis of Vzz; Au3's d orbitals hold 9.80 electrons, and dxy + dx²−y² − (dxz + dyz)/2 − dz² is −0.01, with z along the axis of Vzz. These counts move charge from anions to cations, so they compare only between sites with like neighbours, and to about 0.03 electron. A positive imbalance makes Vzz more positive, but uneven p orbitals, which aren't counted, often outweigh it.", "The isomer shift is against a source in Pt, from the density at the nucleus by a straight line that is fitted to the measured shifts of 12 sites. It misses those by nearly a fifth of their range, so the shift isn't given as a value."]}, "run_times": {"this_property": ["r²SCAN single point with electric field gradients (11 atoms, 1,080 k-points): 20 s on 16 vCPUs (Intel Xeon).", "r²SCAN single point with electric field gradients on a coarser k-mesh as a check (11 atoms, 540 k-points): 52 s on 4 vCPUs (Intel Xeon).", "r²SCAN single point (11 atoms, 540 k-points): 25 s on 16 vCPUs (AMD EPYC).", "Together these used 15 vCPU-minutes."]}}